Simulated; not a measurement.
{"formula": "BaAs2F8", "space_group": "C2/m", "property": "Seebeck coefficient against doping and temperature", "of": {"carriers": "electrons"}, "method": {"name": "Boltzmann equation at a constant relaxation time, on r²SCAN's bands with spin–orbit coupling and without rVV10", "program": "The DFT code and BoltzTraP2 26.3.1", "known_error": "In our only tests with gaps over 1 eV in r²SCAN, on three oxides and TiCoSb, whose gaps reach 2.2 eV, it fell short of all 14 measured coefficients, typically by a third."}, "notes": ["BoltzTraP2 interpolated the bands from 215 k-points that symmetry leaves distinct, and misses further points near the edges by about 1 meV.", "Each mass is that of one parabolic band with as many electrons and the same conductivity or Seebeck coefficient.", "The values without an axis are for grains of all orientations side by side. In so low a symmetry the axes are the conductivity's principal ones, which are found anew at each doping and temperature.", "While one sign of carrier conducts, the coefficient depends on how the relaxation time changes with energy, and not on its length. The second set of values has scattering in proportion to the density of states, which in doped crystals missed measurements by more, nearly always falling short, and sometimes had the wrong sign.", "The highest power factor is sought among the dopings of 10¹⁷ to 10²¹ per cm³ that give the coefficient the carriers' own sign, and leave the Fermi level within 0.5 eV of the gap.", "Doping only moves the Fermi level in the static crystal's bands, which is crude at 10²¹ per cm³. Phonon drag and polarons are left out, and whether the crystal can be so doped or so heated isn't calculated.", "The remaining notes are on the crystal's structure and ground state.", "The gap of a halide in r²SCAN+rVV10 is typically 25 to 35% too narrow, by our tests."], "structure": {"cell": {"a": 9.355, "b": 5.044, "c": 6.855, "beta": 97.24}, "sites": [["Ba", "2a", 0, 0, 0], ["As", "4i", 0.3346, 0, 0.3576], ["F", "4i", 0.1374, 0, 0.4109], ["F", "4i", 0.5064, 0, 0.7986], ["F", "8j", 0.2291, 0.2476, 0.8104]], "relaxed_in": "r²SCAN+rVV10", "starting_structure": "a calculated one from the Alexandria database"}, "values": {"net_doping_per_cm3": [1e+18, 1e+19, 1e+20, 1e+21], "seebeck_coefficient_microvolt_per_K": {"300 K": [-642, -444, -251, -82], "600 K": [-718, -520, -323, -133], "900 K": [-755, -556, -358, -163]}, "seebeck_coefficient_with_scattering_by_density_of_states_microvolt_per_K": {"300 K": [-587, -390, -204, -63], "600 K": [-684, -486, -291, -116], "900 K": [-736, -538, -341, -157]}, "seebeck_coefficient_by_axis_microvolt_per_K": {"best conducting": {"300 K": [-652, -454, -260, -90], "600 K": [-732, -533, -336, -147], "900 K": [-770, -571, -373, -177]}, "second": {"300 K": [-639, -441, -247, -67], "600 K": [-698, -499, -301, -100], "900 K": [-721, -523, -324, -120]}, "third": {"300 K": [-594, -396, -201, -51], "600 K": [-673, -475, -278, -102], "900 K": [-716, -518, -321, -132]}}, "conductivity_over_relaxation_time_1e18_per_ohm_m_s": {"300 K": [0.015, 0.15, 1.5, 13], "600 K": [0.013, 0.13, 1.3, 12], "900 K": [0.012, 0.12, 1.2, 11]}, "conductivity_over_relaxation_time_by_axis_1e18_per_ohm_m_s": {"best conducting": {"300 K": [0.028, 0.28, 2.7, 27], "600 K": [0.027, 0.27, 2.6, 26], "900 K": [0.025, 0.25, 2.5, 25]}, "second": {"300 K": [0.014, 0.14, 1.4, 12], "600 K": [0.011, 0.11, 1.1, 9.2], "900 K": [0.009, 0.09, 0.89, 7.3]}, "third": {"300 K": [0.0042, 0.042, 0.38, 1.9], "600 K": [0.0025, 0.025, 0.24, 1.7], "900 K": [0.0019, 0.018, 0.18, 1.4]}}, "fermi_level_above_the_conduction_band_bottom_eV": {"300 K": [-0.13, -0.07, 0.0, 0.1], "600 K": [-0.31, -0.19, -0.07, 0.08], "900 K": [-0.52, -0.34, -0.15, 0.06]}, "conductivity_mass_in_electron_masses": {"300 K": [1.8, 1.8, 1.9, 2.1], "600 K": [2.1, 2.1, 2.1, 2.3], "900 K": [2.3, 2.3, 2.3, 2.5]}, "seebeck_mass_in_electron_masses": {"300 K": [3.2, 3.2, 3.2, 2.9], "600 K": [2.9, 2.9, 2.8, 2.6], "900 K": [2.5, 2.5, 2.5, 2.3]}, "highest_power_factor_over_relaxation_time_1e10_W_per_m_K2_s": {"300 K": 12, "600 K": 23, "900 K": 30}, "doping_at_that_power_factor_per_cm3": {"300 K": 4e+20, "600 K": 6e+20, "900 K": 8e+20}, "seebeck_coefficient_at_that_power_factor_microvolt_per_K": {"300 K": -152, "600 K": -172, "900 K": -182}, "gap_of_these_bands_eV": 5.09}, "ground_state": {"method": "r²SCAN+rVV10", "program": "dft", "energy_above_hull_meV_per_atom": 36, "magnetic_order": "none"}, "notes_on_the_results": {"notes": ["The bands have a gap of 5.09 eV, against a gap of 5.10 eV without spin–orbit coupling.", "Within 0.3 eV of their bottom, the conduction bands have minima at a point near k = (0.01, 0.51, 0) (2 valleys). Here k is in the reciprocal axes of the conventional cell. Valleys with a barrier of under 15 meV between them count as one."]}, "run_times": {"this_property": ["r²SCAN single point, 2 runs (11 atoms): 9 s (60 k-points) and 16 s (240 k-points) on 4 vCPUs (AMD EPYC).", "r²SCAN single point with band energies (11 atoms, 60 k-points, bands at 115 k-points): 9 s on 16 vCPUs (AMD EPYC).", "r²SCAN single point with band energies (11 atoms, 60 k-points, bands at 10 k-points): 8 s on 4 vCPUs (AMD EPYC).", "r²SCAN+SOC single point with band energies, 2 runs (11 atoms, 60 k-points): 17 s (bands at 167 k-points) and 31 s (bands at 72 k-points) on 16 vCPUs.", "BoltzTraP2, band interpolation and Boltzmann transport (11 atoms, 4 bands, 215 irreducible k-points): 5 s on 4 vCPUs (AMD EPYC).", "BoltzTraP2, band interpolation and search for valleys (11 atoms, 4 bands, 215 irreducible k-points): 2 s on 4 vCPUs (AMD EPYC).", "Together these used 18 vCPU-minutes."]}}